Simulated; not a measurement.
{"material": "amorphous Si₀.₉Hf₀.₁O₁.₂₂N₀.₅₂ on GaN", "family": "amorphous insulators on GaN and silicon carbide", "design": {"channel": "GaN", "host": "Si", "guest": "Hf", "share": 0.1, "nitrogen": 0.3}, "what": "one periodic stack of amorphous Si₀.₉Hf₀.₁O₁.₂₂N₀.₅₂ and GaN(0001), with two interfaces", "formula": "Ga120Hf5H18N146O62Si41", "method": "Quenched from the melt with the learned potential PET-MAD, and partly relaxed in r²SCAN with the channel's inner planes held. The barriers use this stack's line-up, HSE06 edges for the channel, and dielectric-dependent PBE0 edges for the vibrating glass. The channel is two mirrored halves, whose backs are capped with hydrogen and face each other across a gap.", "check_against_measurements": {"summary": "Barriers for holes were compared with 18 photoemission values from three groups, mostly of simple oxides on GaN. A change of insulator within one group's values was 0.63 eV off, against 1.03 eV for predicting no change, but among the metal oxides alone it was hardly better than predicting no change. Barriers for electrons failed the same check (1.6 eV off, no better than no change), and oxynitrides, the interface's own dipole and the other properties are unchecked.", "properties": {"barrier for holes": {"bar": "missed, with an error in a change of 0.63 eV, where 0.5 was allowed and predicting no change gives 1.03", "least_change_taken_as_resolved": "0.65 eV"}}, "failed": {"barrier for electrons": "an error in a change of 1.63 eV, against a bar of 0.50 and 1.60 for predicting no change"}}, "known_limit": "Against 12 measured cases on GaN and SiC, ten of this method's conduction edges were within about 0.8 eV, as often high as low. MgO's was about 3 eV too low, and that of an oxide of Al and Ti 1.5 eV too high. So a change in the barrier for electrons between insulators was no better than predicting none.", "caveats": ["By our own rule, a cell is partly crystallised if its cations' strongest Bragg peak is over half a perfect crystal's. Glassy ones have 0.15 to 0.4 of it, and some lie between.", "The hybrid's gaps of these glasses can miss those of real films by about 2 eV either way. Silica's is 9.9 eV against a measured 8.9 (Afanas'ev and Stesmans, 2000), and MgO's barriers on GaN are 2.3 eV for holes and 0.1 for electrons, against a measured 1.2 and 2.8 (Supardan and colleagues, 2019)."], "against_photoemission": "This very pair wasn't compared. In the check's SiO₂ on GaN, the barrier for holes is within 0.1 eV of the median of 2 series of measurements (whose values span 1.2 eV). Nitrogen moves the valence edge, and this design may miss by another amount.", "quench_ps": 13.8, "partly_crystallised": false, "strongest_bragg_peak_of_the_cations": 0.181, "barriers_ev": {"electrons": null, "holes": null}, "r2scan_gap_at_one_k_point_ev": 0.127, "largest_force_left_ev_angstrom": 0.11, "structure_from_learned_potential": {"lattice_angstrom": [[9.567, 5.524, 0.0], [-9.567, 5.524, 0.0], [0.0, 0.0, 46.879]], "sites_fractional": [["Ga", 0.0037, 0.5022, 0.5966], ["Ga", 0.1713, 0.8381, 0.5919], ["Ga", 0.0038, 0.0117, 0.6027], ["Ga", 0.1765, 0.3404, 0.6022], ["Ga", 0.3376, 0.6767, 0.5985], ["Ga", 0.3319, 0.1641, 0.5984], ["Ga", 0.5046, 0.5008, 0.5974], ["Ga", 0.666, 0.8374, 0.5991], ["Ga", 0.5077, 0.0112, 0.6001], ["Ga", 0.6732, 0.3389, 0.5937], ["Ga", 0.8355, 0.6793, 0.5975], ["Ga", 0.8382, 0.1711, 0.5963], ["N", 0.1683, 0.6695, 0.5842], ["N", 0.3394, 0.0018, 0.5839], ["N", 0.1696, 0.1711, 0.5857], ["N", 0.339, 0.5078, 0.5864], ["N", 0.505, 0.8429, 0.5849], ["N", 0.4999, 0.3314, 0.5844], ["N", 0.6643, 0.6712, 0.5843], ["N", 0.8345, 0.999, 0.5859], ["N", 0.6709, 0.1723, 0.5825], ["N", 0.8392, 0.5128, 0.584], ["N", 0.007, 0.8456, 0.5859], ["N", 0.0097, 0.3367, 0.5845], ["Ga", 0.1671, 0.6658, 0.5421], ["Ga", 0.3363, 0.0019, 0.5422], ["Ga", 0.1663, 0.1672, 0.544], ["Ga", 0.333, 0.5001, 0.5439], ["Ga", 0.5012, 0.8351, 0.5433], ["Ga", 0.4991, 0.3326, 0.5425], ["Ga", 0.6655, 0.6674, 0.5427], ["Ga", 0.8335, 0.9992, 0.5436], ["Ga", 0.6667, 0.1662, 0.5419], ["Ga", 0.8347, 0.5023, 0.5423], ["Ga", 0.9999, 0.8359, 0.5429], ["Ga", 0.002, 0.333, 0.5431], ["N", 0.0, 0.5, 0.5295], ["N", 0.1667, 0.8333, 0.5295], ["N", 0.0, 0.0, 0.5295], ["N", 0.1667, 0.3333, 0.5295], ["N", 0.3333, 0.6667, 0.5295], ["N", 0.3333, 0.1667, 0.5295], ["N", 0.5, 0.5, 0.5295], ["N", 0.6667, 0.8333, 0.5295], ["N", 0.5, 0.0, 0.5295], ["N", 0.6667, 0.3333, 0.5295], ["N", 0.8333, 0.6667, 0.5295], ["N", 0.8333, 0.1667, 0.5295], ["Ga", 0.0, 0.5, 0.4877], ["Ga", 0.1667, 0.8333, 0.4877], ["Ga", 0.0, 0.0, 0.4877], ["Ga", 0.1667, 0.3333, 0.4877], ["Ga", 0.3333, 0.6667, 0.4877], ["Ga", 0.3333, 0.1667, 0.4877], ["Ga", 0.5, 0.5, 0.4877], ["Ga", 0.6667, 0.8333, 0.4877], ["Ga", 0.5, 0.0, 0.4877], ["Ga", 0.6667, 0.3333, 0.4877], ["Ga", 0.8333, 0.6667, 0.4877], ["Ga", 0.8333, 0.1667, 0.4877], ["N", 0.1667, 0.6667, 0.4741], ["N", 0.3333, 1.0, 0.4741], ["N", 0.1667, 0.1667, 0.4741], ["N", 0.3333, 0.5, 0.4741], ["N", 0.5, 0.8333, 0.4741], ["N", 0.5, 0.3333, 0.4741], ["N", 0.6667, 0.6667, 0.4741], ["N", 0.8333, 1.0, 0.4741], ["N", 0.6667, 0.1667, 0.4741], ["N", 0.8333, 0.5, 0.4741], ["N", 0.0, 0.8333, 0.4741], ["N", 1.0, 0.3333, 0.4741], ["Ga", 0.1667, 0.6667, 0.4323], ["Ga", 0.3333, 1.0, 0.4323], ["Ga", 0.1667, 0.1667, 0.4323], ["Ga", 0.3333, 0.5, 0.4323], ["Ga", 0.5, 0.8333, 0.4323], ["Ga", 0.5, 0.3333, 0.4323], ["Ga", 0.6667, 0.6667, 0.4323], ["Ga", 0.8333, 1.0, 0.4323], ["Ga", 0.6667, 0.1667, 0.4323], ["Ga", 0.8333, 0.5, 0.4323], ["Ga", 0.0, 0.8333, 0.4323], ["Ga", 1.0, 0.3333, 0.4323], ["N", 0.0, 0.5, 0.4187], ["N", 0.1667, 0.8333, 0.4187], ["N", 0.0, 0.0, 0.4187], ["N", 0.1667, 0.3333, 0.4187], ["N", 0.3333, 0.6667, 0.4187], ["N", 0.3333, 0.1667, 0.4187], ["N", 0.5, 0.5, 0.4187], ["N", 0.6667, 0.8333, 0.4187], ["N", 0.5, 0.0, 0.4187], ["N", 0.6667, 0.3333, 0.4187], ["N", 0.8333, 0.6667, 0.4187], ["N", 0.8333, 0.1667, 0.4187], ["Ga", 0.0, 0.5, 0.3769], ["Ga", 0.1667, 0.8333, 0.3769], ["Ga", 0.0, 0.0, 0.3769], ["Ga", 0.1667, 0.3333, 0.3769], ["Ga", 0.3333, 0.6667, 0.3769], ["Ga", 0.3333, 0.1667, 0.3769], ["Ga", 0.5, 0.5, 0.3769], ["Ga", 0.6667, 0.8333, 0.3769], ["Ga", 0.5, 0.0, 0.3769], ["Ga", 0.6667, 0.3333, 0.3769], ["Ga", 0.8333, 0.6667, 0.3769], ["Ga", 0.8333, 0.1667, 0.3769], ["N", 0.1667, 0.6667, 0.3633], ["N", 0.3333, 1.0, 0.3633], ["N", 0.1667, 0.1667, 0.3633], ["N", 0.3333, 0.5, 0.3633], ["N", 0.5, 0.8333, 0.3633], ["N", 0.5, 0.3333, 0.3633], ["N", 0.6667, 0.6667, 0.3633], ["N", 0.8333, 1.0, 0.3633], ["N", 0.6667, 0.1667, 0.3633], ["N", 0.8333, 0.5, 0.3633], ["N", 0.0, 0.8333, 0.3633], ["N", 1.0, 0.3333, 0.3633], ["H", 0.3333, 1.0, 0.3415], ["H", 0.1667, 0.1667, 0.3415], ["H", 0.3333, 0.5, 0.3415], ["H", 0.5, 0.8333, 0.3415], ["H", 0.6667, 0.6667, 0.3415], ["H", 0.6667, 0.1667, 0.3415], ["H", 0.8333, 0.5, 0.3415], ["H", 0.0, 0.8333, 0.3415], ["H", 1.0, 0.3333, 0.3415], ["Ga", 0.9966, 0.4899, 0.0031], ["Ga", 0.1574, 0.8214, 0.0], ["Ga", 0.9961, 0.9888, 0.0034], ["Ga", 0.1637, 0.3205, 0.0006], ["Ga", 0.3253, 0.6567, 0.0035], ["Ga", 0.3323, 0.1584, 0.0025], ["Ga", 0.5098, 0.4798, 0.9925], ["Ga", 0.6604, 0.8228, 0.0029], ["Ga", 0.4988, 0.0023, 0.9976], ["Ga", 0.6588, 0.3347, 0.999], ["Ga", 0.827, 0.6601, 0.0015], ["Ga", 0.8327, 0.1661, 0.9999], ["N", 0.1635, 0.6595, 0.015], ["N", 0.3284, 0.9863, 0.0132], ["N", 0.1623, 0.1553, 0.0155], ["N", 0.3348, 0.4917, 0.0107], ["N", 0.4955, 0.8309, 0.0116], ["N", 0.4912, 0.3236, 0.0162], ["N", 0.6542, 0.6541, 0.0129], ["N", 0.827, 0.9927, 0.0121], ["N", 0.6643, 0.1668, 0.0123], ["N", 0.8323, 0.4959, 0.014], ["N", 0.9964, 0.8251, 0.016], ["N", 0.0003, 0.3254, 0.015], ["Ga", 0.166, 0.6665, 0.0565], ["Ga", 0.3328, 0.9982, 0.0552], ["Ga", 0.1671, 0.1659, 0.0564], ["Ga", 0.3348, 0.4973, 0.0542], ["Ga", 0.4992, 0.8343, 0.0555], ["Ga", 0.4993, 0.3334, 0.0562], ["Ga", 0.6638, 0.663, 0.0552], ["Ga", 0.8332, 0.0001, 0.0557], ["Ga", 0.6659, 0.1676, 0.0546], ["Ga", 0.8326, 0.4992, 0.0556], ["Ga", 0.0002, 0.8322, 0.0565], ["Ga", 0.0006, 0.3322, 0.0561], ["N", 0.0, 0.5, 0.0691], ["N", 0.1667, 0.8333, 0.0691], ["N", 0.0, 0.0, 0.0691], ["N", 0.1667, 0.3333, 0.0691], ["N", 0.3333, 0.6667, 0.0691], ["N", 0.3333, 0.1667, 0.0691], ["N", 0.5, 0.5, 0.0691], ["N", 0.6667, 0.8333, 0.0691], ["N", 0.5, 0.0, 0.0691], ["N", 0.6667, 0.3333, 0.0691], ["N", 0.8333, 0.6667, 0.0691], ["N", 0.8333, 0.1667, 0.0691], ["Ga", 0.0, 0.5, 0.1108], ["Ga", 0.1667, 0.8333, 0.1108], ["Ga", 0.0, 0.0, 0.1108], ["Ga", 0.1667, 0.3333, 0.1108], ["Ga", 0.3333, 0.6667, 0.1108], ["Ga", 0.3333, 0.1667, 0.1108], ["Ga", 0.5, 0.5, 0.1108], ["Ga", 0.6667, 0.8333, 0.1108], ["Ga", 0.5, 0.0, 0.1108], ["Ga", 0.6667, 0.3333, 0.1108], ["Ga", 0.8333, 0.6667, 0.1108], ["Ga", 0.8333, 0.1667, 0.1108], ["N", 0.1667, 0.6667, 0.1245], ["N", 0.3333, 1.0, 0.1245], ["N", 0.1667, 0.1667, 0.1245], ["N", 0.3333, 0.5, 0.1245], ["N", 0.5, 0.8333, 0.1245], ["N", 0.5, 0.3333, 0.1245], ["N", 0.6667, 0.6667, 0.1245], ["N", 0.8333, 1.0, 0.1245], ["N", 0.6667, 0.1667, 0.1245], ["N", 0.8333, 0.5, 0.1245], ["N", 0.0, 0.8333, 0.1245], ["N", 1.0, 0.3333, 0.1245], ["Ga", 0.1667, 0.6667, 0.1662], ["Ga", 0.3333, 1.0, 0.1662], ["Ga", 0.1667, 0.1667, 0.1662], ["Ga", 0.3333, 0.5, 0.1662], ["Ga", 0.5, 0.8333, 0.1662], ["Ga", 0.5, 0.3333, 0.1662], ["Ga", 0.6667, 0.6667, 0.1662], ["Ga", 0.8333, 1.0, 0.1662], ["Ga", 0.6667, 0.1667, 0.1662], ["Ga", 0.8333, 0.5, 0.1662], ["Ga", 0.0, 0.8333, 0.1662], ["Ga", 1.0, 0.3333, 0.1662], ["N", 0.0, 0.5, 0.1799], ["N", 0.1667, 0.8333, 0.1799], ["N", 0.0, 0.0, 0.1799], ["N", 0.1667, 0.3333, 0.1799], ["N", 0.3333, 0.6667, 0.1799], ["N", 0.3333, 0.1667, 0.1799], ["N", 0.5, 0.5, 0.1799], ["N", 0.6667, 0.8333, 0.1799], ["N", 0.5, 0.0, 0.1799], ["N", 0.6667, 0.3333, 0.1799], ["N", 0.8333, 0.6667, 0.1799], ["N", 0.8333, 0.1667, 0.1799], ["Ga", 0.0, 0.5, 0.2216], ["Ga", 0.1667, 0.8333, 0.2216], ["Ga", 0.0, 0.0, 0.2216], ["Ga", 0.1667, 0.3333, 0.2216], ["Ga", 0.3333, 0.6667, 0.2216], ["Ga", 0.3333, 0.1667, 0.2216], ["Ga", 0.5, 0.5, 0.2216], ["Ga", 0.6667, 0.8333, 0.2216], ["Ga", 0.5, 0.0, 0.2216], ["Ga", 0.6667, 0.3333, 0.2216], ["Ga", 0.8333, 0.6667, 0.2216], ["Ga", 0.8333, 0.1667, 0.2216], ["N", 0.1667, 0.6667, 0.2353], ["N", 0.3333, 1.0, 0.2353], ["N", 0.1667, 0.1667, 0.2353], ["N", 0.3333, 0.5, 0.2353], ["N", 0.5, 0.8333, 0.2353], ["N", 0.5, 0.3333, 0.2353], ["N", 0.6667, 0.6667, 0.2353], ["N", 0.8333, 1.0, 0.2353], ["N", 0.6667, 0.1667, 0.2353], ["N", 0.8333, 0.5, 0.2353], ["N", 0.0, 0.8333, 0.2353], ["N", 1.0, 0.3333, 0.2353], ["H", 0.3333, 1.0, 0.257], ["H", 0.1667, 0.1667, 0.257], ["H", 0.3333, 0.5, 0.257], ["H", 0.5, 0.8333, 0.257], ["H", 0.6667, 0.6667, 0.257], ["H", 0.6667, 0.1667, 0.257], ["H", 0.8333, 0.5, 0.257], ["H", 0.0, 0.8333, 0.257], ["H", 1.0, 0.3333, 0.257], ["O", 0.4558, 0.6156, 0.6647], ["N", 0.6208, 0.415, 0.967], ["Si", 0.5373, 0.2184, 0.8789], ["O", 0.8936, 0.3031, 0.7872], ["Si", 0.7285, 0.4938, 0.8442], ["Si", 0.8296, 0.7377, 0.6659], ["N", 0.7389, 0.0505, 0.6877], ["O", 0.1869, 0.1804, 0.6858], ["N", 0.3966, 0.2652, 0.8158], ["O", 0.3168, 0.1074, 0.6359], ["O", 0.4758, 0.8911, 0.8219], ["O", 0.7621, 0.1668, 0.9109], ["O", 0.83, 0.4533, 0.8258], ["Si", 0.0662, 0.8096, 0.7053], ["O", 0.3584, 0.9135, 0.7381], ["N", 0.1482, 0.9666, 0.7237], ["Si", 0.4235, 0.6725, 0.9428], ["N", 0.3176, 0.6585, 0.8532], ["N", 0.6379, 0.854, 0.8495], ["Si", 0.6286, 0.9088, 0.8155], ["O", 0.6109, 0.3722, 0.8648], ["Si", 0.1712, 0.1354, 0.9518], ["N", 0.4387, 0.8967, 0.8861], ["Si", 0.7862, 0.9376, 0.8696], ["O", 0.9471, 0.6876, 0.7252], ["Si", 0.1185, 0.1002, 0.7173], ["N", 0.4208, 0.0584, 0.6907], ["O", 0.6524, 0.2935, 0.7205], ["Si", 0.6396, 0.4005, 0.9321], ["O", 0.5524, 0.8221, 0.9514], ["O", 0.8513, 0.191, 0.9618], ["O", 0.3368, 0.3663, 0.9016], ["O", 0.4437, 0.8273, 0.688], ["O", 0.602, 0.5097, 0.9152], ["O", 0.6241, 0.526, 0.8233], ["O", 0.3804, 0.098, 0.8708], ["O", 0.7984, 0.4384, 0.922], ["O", 0.9377, 0.7827, 0.9174], ["O", 0.8282, 0.7318, 0.9664], ["O", 0.9906, 0.8099, 0.6756], ["O", 0.8427, 0.7653, 0.7672], ["N", 0.5099, 0.2974, 0.6724], ["O", 0.6079, 0.2517, 0.7787], ["Si", 0.0406, 0.2184, 0.8468], ["Si", 0.4542, 0.5012, 0.9175], ["N", 0.096, 0.7641, 0.9613], ["O", 0.8738, 0.254, 0.7303], ["Si", 0.6394, 0.4349, 0.6547], ["O", 0.0716, 0.2924, 0.9093], ["O", 0.51, 0.0464, 0.9572], ["Hf", 0.9425, 0.3257, 0.9317], ["O", 0.1455, 0.2588, 0.9631], ["Si", 0.2368, 0.9423, 0.7538], ["Si", 0.1152, 0.6357, 0.9454], ["Si", 0.3538, 0.3463, 0.7396], ["N", 0.4508, 0.3969, 0.7706], ["Si", 0.953, 0.7759, 0.8832], ["Si", 0.9757, 0.8096, 0.9504], ["O", 0.4017, 0.242, 0.7257], ["Si", 0.7739, 0.8654, 0.7655], ["O", 0.3372, 0.7301, 0.6354], ["Si", 0.7943, 0.2064, 0.8764], ["O", 0.8955, 0.3746, 0.8789], ["O", 0.8849, 0.0355, 0.7699], ["O", 0.7218, 0.9156, 0.902], ["O", 0.4381, 0.6373, 0.9096], ["Si", 0.4582, 0.4393, 0.8085], ["Si", 0.4377, 0.1176, 0.6566], ["Si", 0.2295, 0.5234, 0.8331], ["Si", 0.0886, 0.1973, 0.6602], ["N", 0.0628, 0.5812, 0.9124], ["N", 0.8989, 0.5315, 0.772], ["Hf", 0.5932, 0.9667, 0.9189], ["N", 0.0387, 0.1882, 0.8115], ["O", 0.5378, 0.4715, 0.6357], ["Si", 0.0908, 0.9897, 0.858], ["Si", 0.6766, 0.0434, 0.6531], ["N", 0.5327, 0.2345, 0.9164], ["Si", 0.8648, 0.2223, 0.697], ["N", 0.2137, 0.3366, 0.6416], ["O", 0.8206, 0.7512, 0.6319], ["O", 0.7076, 0.8621, 0.734], ["N", 0.1339, 0.8786, 0.8761], ["N", 0.5347, 0.0578, 0.6402], ["O", 0.0079, 0.2556, 0.6804], ["Si", 0.176, 0.2414, 0.8972], ["Si", 0.4587, 0.2408, 0.7827], ["O", 0.3436, 0.4874, 0.8153], ["Si", 0.4172, 0.1069, 0.9401], ["O", 0.989, 0.4751, 0.6351], ["O", 0.1935, 0.7847, 0.6951], ["Si", 0.9121, 0.5157, 0.8946], ["N", 0.8598, 0.6045, 0.8715], ["N", 0.1134, 0.8112, 0.7721], ["N", 0.9123, 0.8894, 0.8663], ["O", 0.7557, 0.8103, 0.6827], ["O", 0.0017, 0.0601, 0.6406], ["O", 0.3089, 0.9718, 0.9214], ["Si", 0.356, 0.8925, 0.7038], ["Hf", 0.3744, 0.4142, 0.6707], ["Si", 0.9534, 0.7026, 0.7609], ["O", 0.7203, 0.3742, 0.6345], ["O", 0.1195, 0.9739, 0.8251], ["O", 0.6172, 0.8746, 0.6419], ["O", 0.8263, 0.3314, 0.6804], ["N", 0.3241, 0.151, 0.9623], ["O", 0.1052, 0.5245, 0.8116], ["Hf", 0.7756, 0.3351, 0.7535], ["O", 0.7418, 0.071, 0.8089], ["Si", 0.9466, 0.47, 0.8014], ["O", 0.126, 0.3846, 0.8526], ["Si", 0.7842, 0.936, 0.7044], ["O", 0.7472, 0.5683, 0.6729], ["Si", 0.5045, 0.2218, 0.7055], ["Si", 0.455, 0.7565, 0.6585], ["Si", 0.4558, 0.8134, 0.8544], ["O", 0.6398, 0.1628, 0.8656], ["O", 0.6518, 0.8215, 0.7896], ["O", 0.1815, 0.224, 0.7425], ["N", 0.8138, 0.1805, 0.6354], ["Si", 0.852, 0.3417, 0.6467], ["O", 0.3675, 0.4459, 0.7131], ["O", 0.0255, 0.4848, 0.9637], ["Si", 0.8934, 0.15, 0.7936], ["N", 0.314, 0.0914, 0.773], ["O", 0.4343, 0.5319, 0.9534], ["O", 0.0361, 0.9786, 0.9624], ["Hf", 0.1969, 0.1346, 0.8014], ["O", 0.281, 0.6657, 0.9548], ["O", 0.157, 0.1155, 0.9179], ["N", 0.874, 0.1241, 0.8623], ["N", 0.1421, 0.1632, 0.8644], ["Si", 0.306, 0.9431, 0.8871], ["O", 0.9507, 0.0315, 0.7118]]}, "structure_after_r2scan": {"lattice_angstrom": [[9.567, 5.524, 0.0], [-9.567, 5.524, 0.0], [0.0, 0.0, 46.879]], "sites_fractional": [["Ga", 0.0039, 0.5033, 0.5967], ["Ga", 0.1722, 0.8389, 0.5927], ["Ga", 0.0038, 0.0128, 0.6031], ["Ga", 0.1771, 0.3418, 0.6023], ["Ga", 0.3387, 0.6783, 0.5988], ["Ga", 0.3317, 0.1647, 0.5987], ["Ga", 0.5046, 0.5019, 0.5975], ["Ga", 0.6676, 0.8386, 0.6001], ["Ga", 0.5077, 0.0119, 0.6004], ["Ga", 0.6731, 0.3398, 0.5941], ["Ga", 0.8354, 0.6808, 0.5978], ["Ga", 0.8382, 0.1726, 0.5966], ["N", 0.169, 0.6704, 0.5842], ["N", 0.3397, 0.0026, 0.584], ["N", 0.1699, 0.1717, 0.5857], ["N", 0.3399, 0.5095, 0.5863], ["N", 0.5066, 0.8443, 0.585], ["N", 0.5001, 0.3322, 0.5845], ["N", 0.6647, 0.6723, 0.5843], ["N", 0.835, 0.0007, 0.5861], ["N", 0.6708, 0.1735, 0.5826], ["N", 0.839, 0.514, 0.584], ["N", 0.0078, 0.8464, 0.586], ["N", 0.0097, 0.3379, 0.5844], ["Ga", 0.1672, 0.6661, 0.5423], ["Ga", 0.3363, 0.0019, 0.5425], ["Ga", 0.1663, 0.1673, 0.5442], ["Ga", 0.3332, 0.5004, 0.544], ["Ga", 0.5016, 0.8354, 0.5436], ["Ga", 0.4991, 0.3326, 0.5428], ["Ga", 0.6656, 0.6677, 0.5429], ["Ga", 0.8334, 0.9992, 0.544], ["Ga", 0.6666, 0.1664, 0.5422], ["Ga", 0.8346, 0.5025, 0.5425], ["Ga", 0.0002, 0.8362, 0.5432], ["Ga", 0.0021, 0.3331, 0.5433], ["N", 0.0, 0.5, 0.5295], ["N", 0.1667, 0.8333, 0.5295], ["N", 0.0, 0.0, 0.5295], ["N", 0.1667, 0.3333, 0.5295], ["N", 0.3333, 0.6667, 0.5295], ["N", 0.3333, 0.1667, 0.5295], ["N", 0.5, 0.5, 0.5295], ["N", 0.6667, 0.8333, 0.5295], ["N", 0.5, 0.0, 0.5295], ["N", 0.6667, 0.3333, 0.5295], ["N", 0.8333, 0.6667, 0.5295], ["N", 0.8333, 0.1667, 0.5295], ["Ga", 0.0, 0.5, 0.4877], ["Ga", 0.1667, 0.8333, 0.4877], ["Ga", 0.0, 0.0, 0.4877], ["Ga", 0.1667, 0.3333, 0.4877], ["Ga", 0.3333, 0.6667, 0.4877], ["Ga", 0.3333, 0.1667, 0.4877], ["Ga", 0.5, 0.5, 0.4877], ["Ga", 0.6667, 0.8333, 0.4877], ["Ga", 0.5, 0.0, 0.4877], ["Ga", 0.6667, 0.3333, 0.4877], ["Ga", 0.8333, 0.6667, 0.4877], ["Ga", 0.8333, 0.1667, 0.4877], ["N", 0.1667, 0.6667, 0.4741], ["N", 0.3333, 1.0, 0.4741], ["N", 0.1667, 0.1667, 0.4741], ["N", 0.3333, 0.5, 0.4741], ["N", 0.5, 0.8333, 0.4741], ["N", 0.5, 0.3333, 0.4741], ["N", 0.6667, 0.6667, 0.4741], ["N", 0.8333, 1.0, 0.4741], ["N", 0.6667, 0.1667, 0.4741], ["N", 0.8333, 0.5, 0.4741], ["N", 0.0, 0.8333, 0.4741], ["N", 1.0, 0.3333, 0.4741], ["Ga", 0.1667, 0.6667, 0.4323], ["Ga", 0.3333, 1.0, 0.4323], ["Ga", 0.1667, 0.1667, 0.4323], ["Ga", 0.3333, 0.5, 0.4323], ["Ga", 0.5, 0.8333, 0.4323], ["Ga", 0.5, 0.3333, 0.4323], ["Ga", 0.6667, 0.6667, 0.4323], ["Ga", 0.8333, 1.0, 0.4323], ["Ga", 0.6667, 0.1667, 0.4323], ["Ga", 0.8333, 0.5, 0.4323], ["Ga", 0.0, 0.8333, 0.4323], ["Ga", 1.0, 0.3333, 0.4323], ["N", 0.0, 0.5, 0.4187], ["N", 0.1667, 0.8333, 0.4187], ["N", 0.0, 0.0, 0.4187], ["N", 0.1667, 0.3333, 0.4187], ["N", 0.3333, 0.6667, 0.4187], ["N", 0.3333, 0.1667, 0.4187], ["N", 0.5, 0.5, 0.4187], ["N", 0.6667, 0.8333, 0.4187], ["N", 0.5, 0.0, 0.4187], ["N", 0.6667, 0.3333, 0.4187], ["N", 0.8333, 0.6667, 0.4187], ["N", 0.8333, 0.1667, 0.4187], ["Ga", 0.0, 0.5, 0.3769], ["Ga", 0.1667, 0.8333, 0.3769], ["Ga", 0.0, 0.0, 0.3769], ["Ga", 0.1667, 0.3333, 0.3769], ["Ga", 0.3333, 0.6667, 0.3769], ["Ga", 0.3333, 0.1667, 0.3769], ["Ga", 0.5, 0.5, 0.3769], ["Ga", 0.6667, 0.8333, 0.3769], ["Ga", 0.5, 0.0, 0.3769], ["Ga", 0.6667, 0.3333, 0.3769], ["Ga", 0.8333, 0.6667, 0.3769], ["Ga", 0.8333, 0.1667, 0.3769], ["N", 0.1667, 0.6667, 0.3633], ["N", 0.3333, 1.0, 0.3633], ["N", 0.1667, 0.1667, 0.3633], ["N", 0.3333, 0.5, 0.3633], ["N", 0.5, 0.8333, 0.3633], ["N", 0.5, 0.3333, 0.3633], ["N", 0.6667, 0.6667, 0.3633], ["N", 0.8333, 1.0, 0.3633], ["N", 0.6667, 0.1667, 0.3633], ["N", 0.8333, 0.5, 0.3633], ["N", 0.0, 0.8333, 0.3633], ["N", 1.0, 0.3333, 0.3633], ["H", 0.3333, 1.0, 0.3415], ["H", 0.1667, 0.1667, 0.3415], ["H", 0.3333, 0.5, 0.3415], ["H", 0.5, 0.8333, 0.3415], ["H", 0.6667, 0.6667, 0.3415], ["H", 0.6667, 0.1667, 0.3415], ["H", 0.8333, 0.5, 0.3415], ["H", 0.0, 0.8333, 0.3415], ["H", 1.0, 0.3333, 0.3415], ["Ga", 0.9974, 0.4912, 0.0026], ["Ga", 0.1575, 0.8229, 0.0], ["Ga", 0.9966, 0.9905, 0.0031], ["Ga", 0.164, 0.3219, 0.0007], ["Ga", 0.3252, 0.6585, 0.003], ["Ga", 0.3326, 0.1601, 0.0021], ["Ga", 0.5123, 0.4822, 0.9924], ["Ga", 0.6593, 0.8249, 0.0005], ["Ga", 0.4985, 0.0039, 0.9972], ["Ga", 0.6592, 0.3357, 0.9986], ["Ga", 0.827, 0.6612, 0.001], ["Ga", 0.8329, 0.1688, 0.999], ["N", 0.1634, 0.6608, 0.015], ["N", 0.3288, 0.9883, 0.0132], ["N", 0.1627, 0.1563, 0.0157], ["N", 0.3345, 0.4936, 0.011], ["N", 0.4954, 0.8324, 0.0118], ["N", 0.4919, 0.325, 0.0161], ["N", 0.6549, 0.6574, 0.0126], ["N", 0.8269, 0.9943, 0.0116], ["N", 0.664, 0.1675, 0.0123], ["N", 0.833, 0.4972, 0.0138], ["N", 0.9963, 0.8266, 0.016], ["N", 0.0004, 0.3268, 0.0149], ["Ga", 0.166, 0.6665, 0.0562], ["Ga", 0.3329, 0.9985, 0.0549], ["Ga", 0.1671, 0.1659, 0.0563], ["Ga", 0.3347, 0.4977, 0.0539], ["Ga", 0.4994, 0.8345, 0.055], ["Ga", 0.4992, 0.3334, 0.0559], ["Ga", 0.6636, 0.6638, 0.0547], ["Ga", 0.8326, 1.0, 0.055], ["Ga", 0.6659, 0.1677, 0.0543], ["Ga", 0.8327, 0.4994, 0.0553], ["Ga", 0.0, 0.8324, 0.0564], ["Ga", 0.0005, 0.3323, 0.0558], ["N", 0.0, 0.5, 0.0691], ["N", 0.1667, 0.8333, 0.0691], ["N", 0.0, 0.0, 0.0691], ["N", 0.1667, 0.3333, 0.0691], ["N", 0.3333, 0.6667, 0.0691], ["N", 0.3333, 0.1667, 0.0691], ["N", 0.5, 0.5, 0.0691], ["N", 0.6667, 0.8333, 0.0691], ["N", 0.5, 0.0, 0.0691], ["N", 0.6667, 0.3333, 0.0691], ["N", 0.8333, 0.6667, 0.0691], ["N", 0.8333, 0.1667, 0.0691], ["Ga", 0.0, 0.5, 0.1108], ["Ga", 0.1667, 0.8333, 0.1108], ["Ga", 0.0, 0.0, 0.1108], ["Ga", 0.1667, 0.3333, 0.1108], ["Ga", 0.3333, 0.6667, 0.1108], ["Ga", 0.3333, 0.1667, 0.1108], ["Ga", 0.5, 0.5, 0.1108], ["Ga", 0.6667, 0.8333, 0.1108], ["Ga", 0.5, 0.0, 0.1108], ["Ga", 0.6667, 0.3333, 0.1108], ["Ga", 0.8333, 0.6667, 0.1108], ["Ga", 0.8333, 0.1667, 0.1108], ["N", 0.1667, 0.6667, 0.1245], ["N", 0.3333, 1.0, 0.1245], ["N", 0.1667, 0.1667, 0.1245], ["N", 0.3333, 0.5, 0.1245], ["N", 0.5, 0.8333, 0.1245], ["N", 0.5, 0.3333, 0.1245], ["N", 0.6667, 0.6667, 0.1245], ["N", 0.8333, 1.0, 0.1245], ["N", 0.6667, 0.1667, 0.1245], ["N", 0.8333, 0.5, 0.1245], ["N", 0.0, 0.8333, 0.1245], ["N", 1.0, 0.3333, 0.1245], ["Ga", 0.1667, 0.6667, 0.1662], ["Ga", 0.3333, 1.0, 0.1662], ["Ga", 0.1667, 0.1667, 0.1662], ["Ga", 0.3333, 0.5, 0.1662], ["Ga", 0.5, 0.8333, 0.1662], ["Ga", 0.5, 0.3333, 0.1662], ["Ga", 0.6667, 0.6667, 0.1662], ["Ga", 0.8333, 1.0, 0.1662], ["Ga", 0.6667, 0.1667, 0.1662], ["Ga", 0.8333, 0.5, 0.1662], ["Ga", 0.0, 0.8333, 0.1662], ["Ga", 1.0, 0.3333, 0.1662], ["N", 0.0, 0.5, 0.1799], ["N", 0.1667, 0.8333, 0.1799], ["N", 0.0, 0.0, 0.1799], ["N", 0.1667, 0.3333, 0.1799], ["N", 0.3333, 0.6667, 0.1799], ["N", 0.3333, 0.1667, 0.1799], ["N", 0.5, 0.5, 0.1799], ["N", 0.6667, 0.8333, 0.1799], ["N", 0.5, 0.0, 0.1799], ["N", 0.6667, 0.3333, 0.1799], ["N", 0.8333, 0.6667, 0.1799], ["N", 0.8333, 0.1667, 0.1799], ["Ga", 0.0, 0.5, 0.2216], ["Ga", 0.1667, 0.8333, 0.2216], ["Ga", 0.0, 0.0, 0.2216], ["Ga", 0.1667, 0.3333, 0.2216], ["Ga", 0.3333, 0.6667, 0.2216], ["Ga", 0.3333, 0.1667, 0.2216], ["Ga", 0.5, 0.5, 0.2216], ["Ga", 0.6667, 0.8333, 0.2216], ["Ga", 0.5, 0.0, 0.2216], ["Ga", 0.6667, 0.3333, 0.2216], ["Ga", 0.8333, 0.6667, 0.2216], ["Ga", 0.8333, 0.1667, 0.2216], ["N", 0.1667, 0.6667, 0.2353], ["N", 0.3333, 1.0, 0.2353], ["N", 0.1667, 0.1667, 0.2353], ["N", 0.3333, 0.5, 0.2353], ["N", 0.5, 0.8333, 0.2353], ["N", 0.5, 0.3333, 0.2353], ["N", 0.6667, 0.6667, 0.2353], ["N", 0.8333, 1.0, 0.2353], ["N", 0.6667, 0.1667, 0.2353], ["N", 0.8333, 0.5, 0.2353], ["N", 0.0, 0.8333, 0.2353], ["N", 1.0, 0.3333, 0.2353], ["H", 0.3333, 1.0, 0.257], ["H", 0.1667, 0.1667, 0.257], ["H", 0.3333, 0.5, 0.257], ["H", 0.5, 0.8333, 0.257], ["H", 0.6667, 0.6667, 0.257], ["H", 0.6667, 0.1667, 0.257], ["H", 0.8333, 0.5, 0.257], ["H", 0.0, 0.8333, 0.257], ["H", 1.0, 0.3333, 0.257], ["O", 0.4553, 0.6194, 0.664], ["N", 0.6219, 0.4179, 0.967], ["Si", 0.5395, 0.2277, 0.8782], ["O", 0.8962, 0.3129, 0.787], ["Si", 0.7297, 0.5024, 0.8438], ["Si", 0.8311, 0.7445, 0.6658], ["N", 0.7408, 0.0567, 0.6877], ["O", 0.1904, 0.1903, 0.6857], ["N", 0.3994, 0.2728, 0.816], ["O", 0.3174, 0.1098, 0.6362], ["O", 0.4767, 0.8988, 0.8213], ["O", 0.7576, 0.1706, 0.91], ["O", 0.8315, 0.46, 0.826], ["Si", 0.0682, 0.8176, 0.7052], ["O", 0.3594, 0.9176, 0.7383], ["N", 0.1513, 0.9744, 0.7233], ["Si", 0.4287, 0.6794, 0.9437], ["N", 0.3193, 0.667, 0.8534], ["N", 0.6403, 0.8624, 0.8488], ["Si", 0.6297, 0.9174, 0.8148], ["O", 0.6136, 0.3841, 0.8654], ["Si", 0.1716, 0.1381, 0.9515], ["N", 0.4438, 0.9066, 0.8856], ["Si", 0.7877, 0.9457, 0.8689], ["O", 0.9483, 0.6967, 0.725], ["Si", 0.1216, 0.1073, 0.7172], ["N", 0.4259, 0.0653, 0.6911], ["O", 0.6548, 0.3047, 0.7204], ["Si", 0.6404, 0.4062, 0.9317], ["O", 0.56, 0.8274, 0.953], ["O", 0.8469, 0.2008, 0.9613], ["O", 0.3347, 0.3706, 0.9034], ["O", 0.4447, 0.8326, 0.6879], ["O", 0.6028, 0.5168, 0.9157], ["O", 0.6252, 0.5341, 0.8231], ["O", 0.3822, 0.1076, 0.8705], ["O", 0.8, 0.4464, 0.9219], ["O", 0.9421, 0.7892, 0.917], ["O", 0.83, 0.7339, 0.9661], ["O", 0.992, 0.816, 0.6752], ["O", 0.845, 0.775, 0.7671], ["N", 0.511, 0.3027, 0.6723], ["O", 0.6127, 0.2644, 0.7789], ["Si", 0.0422, 0.2281, 0.8464], ["Si", 0.4546, 0.5072, 0.9179], ["N", 0.0979, 0.768, 0.9613], ["O", 0.8759, 0.2614, 0.7303], ["Si", 0.64, 0.4404, 0.6548], ["O", 0.0698, 0.2983, 0.91], ["O", 0.5095, 0.0497, 0.9572], ["Hf", 0.937, 0.3334, 0.9303], ["O", 0.1453, 0.2593, 0.9637], ["Si", 0.239, 0.9487, 0.7543], ["Si", 0.1174, 0.6401, 0.9453], ["Si", 0.3561, 0.3543, 0.7398], ["N", 0.4514, 0.4048, 0.7706], ["Si", 0.9565, 0.7858, 0.8825], ["Si", 0.9776, 0.813, 0.9499], ["O", 0.4015, 0.2499, 0.7249], ["Si", 0.7758, 0.8741, 0.7654], ["O", 0.3379, 0.7353, 0.6352], ["Si", 0.7935, 0.2128, 0.8756], ["O", 0.8967, 0.3804, 0.8799], ["O", 0.8867, 0.0443, 0.7697], ["O", 0.7208, 0.9205, 0.9015], ["O", 0.4399, 0.6445, 0.9104], ["Si", 0.4582, 0.446, 0.8083], ["Si", 0.4392, 0.1225, 0.657], ["Si", 0.2312, 0.533, 0.8332], ["Si", 0.09, 0.2029, 0.6602], ["N", 0.0631, 0.5852, 0.9127], ["N", 0.9009, 0.5403, 0.7718], ["Hf", 0.5946, 0.9719, 0.9184], ["N", 0.0401, 0.1969, 0.8113], ["O", 0.5393, 0.4765, 0.6355], ["Si", 0.0942, 0.0006, 0.8576], ["Si", 0.6769, 0.0481, 0.6534], ["N", 0.5345, 0.2412, 0.9162], ["Si", 0.867, 0.2289, 0.6971], ["N", 0.2158, 0.3406, 0.6414], ["O", 0.8213, 0.7578, 0.6316], ["O", 0.7101, 0.8697, 0.7337], ["N", 0.1371, 0.8885, 0.8756], ["N", 0.5346, 0.0613, 0.6403], ["O", 0.0087, 0.2621, 0.6799], ["Si", 0.1735, 0.2473, 0.8975], ["Si", 0.4614, 0.2482, 0.783], ["O", 0.3438, 0.4937, 0.8156], ["Si", 0.4189, 0.1119, 0.9396], ["O", 0.9898, 0.4793, 0.635], ["O", 0.1954, 0.7923, 0.6947], ["Si", 0.914, 0.525, 0.8942], ["N", 0.8618, 0.6133, 0.8714], ["N", 0.1151, 0.8195, 0.7723], ["N", 0.9155, 0.8996, 0.8663], ["O", 0.7567, 0.8169, 0.6823], ["O", 0.0029, 0.0645, 0.6407], ["O", 0.311, 0.9781, 0.9207], ["Si", 0.357, 0.8982, 0.7041], ["Hf", 0.3744, 0.4188, 0.6713], ["Si", 0.9567, 0.7126, 0.7609], ["O", 0.7212, 0.3797, 0.6346], ["O", 0.1217, 0.9867, 0.8247], ["O", 0.617, 0.8787, 0.6419], ["O", 0.8268, 0.3365, 0.6804], ["N", 0.3247, 0.1538, 0.962], ["O", 0.1063, 0.5335, 0.8117], ["Hf", 0.7781, 0.3451, 0.7535], ["O", 0.7435, 0.08, 0.8085], ["Si", 0.9487, 0.4796, 0.8011], ["O", 0.1258, 0.3936, 0.8527], ["Si", 0.7868, 0.9428, 0.7042], ["O", 0.7478, 0.5748, 0.6726], ["Si", 0.5064, 0.2291, 0.7058], ["Si", 0.455, 0.7614, 0.6587], ["Si", 0.4573, 0.8206, 0.8536], ["O", 0.6423, 0.1754, 0.8641], ["O", 0.6523, 0.8302, 0.789], ["O", 0.1826, 0.2308, 0.7424], ["N", 0.8131, 0.1849, 0.6353], ["Si", 0.8527, 0.3463, 0.6468], ["O", 0.3691, 0.4543, 0.7131], ["O", 0.0291, 0.4894, 0.9636], ["Si", 0.895, 0.1592, 0.7932], ["N", 0.3189, 0.0997, 0.7728], ["O", 0.4369, 0.5376, 0.9541], ["O", 0.0375, 0.9809, 0.9626], ["Hf", 0.1995, 0.1452, 0.8005], ["O", 0.2859, 0.6727, 0.9558], ["O", 0.1533, 0.1192, 0.9178], ["N", 0.8752, 0.1318, 0.8621], ["N", 0.1436, 0.1734, 0.8646], ["Si", 0.3097, 0.9516, 0.8861], ["O", 0.9539, 0.0391, 0.7108]]}, "definitions": "The barrier for holes is the channel's valence edge less the insulator's, and that for electrons is the insulator's conduction edge less the channel's. By our own rule, the glass's valence edge passes over one filled level for every 20 anions, which in oxides usually puts it 0.2 to 0.7 eV under the highest, and with nitrogen can put it further. Its conduction edge passes over up to as many empty levels that are spread over fewer than ten atoms.", "notes_on_the_results": {"why_null": "Most of this design's stacks have no gap, so charge can cross their interfaces and pin the line-up. The mean barriers are left null, as are those of each stack with no gap."}, "run_times": ["r²SCAN and HSE06 on the channel's crystal (4 atoms): 11 s on 16 vCPUs (Intel Xeon).", "melt, quench and vibrations of the glass with PET-MAD, 6 runs (115 atoms): 2,999 to 3,177 s each on 4 vCPUs (AMD EPYC).", "r²SCAN relaxation of the glass in the DFT code, 6 runs (115 atoms): 207 to 799 s each on 16 vCPUs (Intel Xeon).", "levels of the glass in the DFT code, once with HSE06 and twice with dielectric-dependent PBE0, 6 runs (115 atoms): 169 to 432 s each on 16 vCPUs (AMD EPYC, Intel Xeon).", "melt and quench of the insulator on the channel with PET-MAD, 10 runs (302 atoms): 1,277 to 2,141 s each on 16 vCPUs (AMD EPYC).", "r²SCAN relaxation of the stack in the DFT code, 10 runs (392 atoms): 553 to 1,207 s each on 16 vCPUs (Intel Xeon)."]}